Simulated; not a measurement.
{"formula": "GdZn2", "space_group": "Imma", "property": "magnetic ground state among collinear orders", "method": {"name": "r²SCAN", "program": "dft", "known_error": "On compounds whose moments are Gd's in our tests, it told rightly whether a magnet has a net moment or is an antiferromagnet in 74 of 88, and gave a net moment to 14 of the 68 antiferromagnets. Its competing phases and elements may have used one too. Put on one zero, their energies agreed within 0.13 meV per atom in nine of ten, but about one magnetic run in fifty ended in another state."}, "notes": ["The moments are spins alone, and a site's is that within a sphere whose radius is about 0.4 of its atom's shortest bond.", "The polarisation is averaged over about 0.1 eV.", "r²SCAN can choose the wrong magnetic order in a metal."], "caution": "Some of these results are doubtful; see the notes after them.", "structure": {"cell": {"a": 4.45, "b": 7.131, "c": 7.607}, "sites": [["Gd", "4e", 0, 0.25, 0.0319], ["Zn", "8h", 0, 0.044, 0.6657]], "relaxed_in": "r²SCAN", "starting_structure": "a calculated one from the Materials Project"}, "values": {"magnetic_order": "ferromagnetic", "kind_of_order_is_decided_in_this_method": true, "net_moment_μB_per_formula_unit": 7.8, "magnetisation_T": 1.51, "site_moments_μB": {"Gd": 7.26}, "spin_polarisation_at_fermi_level_percent": 16, "list_of_orders": [{"order": "parallel spins", "energy_meV_per_magnetic_atom": 0}, {"order": "spins opposed in half of the Gd–Gd pairs at 3.62 Å and none at 3.96 Å", "energy_meV_per_magnetic_atom": 7.1}, {"order": "spins opposed in none of the Gd–Gd pairs at 3.62 Å and all at 3.96 Å", "energy_meV_per_magnetic_atom": 11.9}, {"order": "spins opposed in half of the Gd–Gd pairs at 3.62 Å and half at 3.96 Å", "energy_meV_per_magnetic_atom": 15.2}, {"order": "spins opposed in all of the Gd–Gd pairs at 3.62 Å and all at 3.96 Å", "energy_meV_per_magnetic_atom": 18.8}]}, "ground_state": {"method": "r²SCAN", "program": "dft", "energy_above_hull_meV_per_atom": 0}, "notes_on_the_results": {"notes": ["By their coarse meshes of k-points, the list's energies can be several meV off.", "This is the lowest state found from nine collinear starts. The list's distances and energies, per Gd, are from rougher runs with fewer k-points, on the structure relaxed from parallel spins. With the two compared states relaxed and with the full k-points, the best other state lies 13.7 meV per Gd higher. The list leaves out further states, from +15.4 up."]}}